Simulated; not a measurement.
{"formula": "P2Se5", "space_group": "P2_1/c", "property": "relaxed structure and ground state", "method": {"name": "rVV10", "program": "VASP 6.6.1", "in_general": "The crystal is relaxed with density functional theory in VASP, a plane-wave PAW code, using rVV10, a nonlocal van der Waals functional, with spin. DFT starts from a learned potential's guess (PET-MAD or PET-OMat) where that lies near the starting structure, and from the starting structure too where the guess goes far. A few collinear magnetic orders are tried wherever a moment survives, and the relaxation keeps the starting symmetry unless such an order lowers it. All this is at 0 K, for perfectly ordered crystals, without zero-point energy, spin–orbit coupling or a Hubbard U. VASP gives the energies, forces and stresses, and our own optimiser moves the atoms and the cell, with the stress corrected for the finite cutoff."}, "structure": {"cell": {"a": 7.009, "b": 20.337, "c": 5.77, "beta": 113.61}, "sites": [["P", "4e", 0.2232, 0.0452, 0.2962], ["P", "4e", 0.2314, 0.1663, 0.7286], ["Se", "4e", 0.0572, 0.6941, 0.1342], ["Se", "4e", 0.0691, 0.6063, 0.435], ["Se", "4e", 0.2324, 0.0523, 0.6997], ["Se", "4e", 0.4859, 0.6933, 0.8644], ["Se", "4e", 0.4834, 0.6047, 0.158]], "relaxed_in": "rVV10", "starting_structure": "a measured one from the Crystallography Open Database", "before_relaxation": {"space_group": "P2_1/c", "cell": {"a": 6.944, "b": 20.42, "c": 5.836, "beta": 114.15}, "sites": [["P", "4e", 0.2165, 0.0462, 0.2966], ["P", "4e", 0.2263, 0.1668, 0.6957], ["Se", "4e", 0.0584, 0.6918, 0.1571], ["Se", "4e", 0.0705, 0.6048, 0.4359], ["Se", "4e", 0.2267, 0.0569, 0.6822], ["Se", "4e", 0.495, 0.6908, 0.8925], ["Se", "4e", 0.4959, 0.6034, 0.1653]]}}, "values": {"volume_Å3_per_atom": 26.92, "density_g_per_cm3": 4.03, "formation_energy_eV_per_atom": 0.021, "band_gap_eV": 0.87, "least_direct_gap_eV": 0.87, "magnetic_order": "none"}, "measured": ["Measured at 295 K: a = 6.944 Å, b = 20.420 Å, c = 5.836 Å and β = 114.15° (Blachnik et al., Acta Crystallographica C, 1994; COD 2009739). The relaxed volume is 0.2% smaller. In the measured cell, the relaxed fractional coordinates put every atom within 0.19 Å of its measured place. One Se atom's nearest Se in the measured crystal lies at 2.39 Å, and in the relaxed one those two lie 2.48 Å apart. One P atom's 3 nearest Se in the measured crystal lie at a mean of 2.25 Å, and in the relaxed one the same atoms lie at a mean of 2.32 Å. Either the calculation or the measurement may be at fault, since published coordinates are often much less sure than the cell."], "notes_on_the_results": {"notes": ["Relaxed P₂Se₅: space group P2_1/c, 28 atoms in the primitive cell, 26.92 Å³ per atom, 4.03 g/cm³", "Neighbours: P1 and P2 have 3 Se at 2.31 to 2.33 Å. Se1, Se2, Se4 and Se5 have 1 P at 2.31 to 2.32 Å and 1 Se at 2.47 to 2.48 Å (P–Se–Se 102 to 103°). Se3 has 2 P at 2.31 and 2.33 Å (98° apart).", "The strongest bonds, judged by their lengths, form separate P₂Se₅ groups, and the shortest contact between those is Se–Se at 3.45 Å.", "Formation energy: 0.021 eV per atom, from black P (space group Cmce; measured enthalpies usually start from red P or else from white P, which lies higher) and trigonal Se (space group P3_121).", "Magnetism: no moments survive from a start with parallel spins.", "Band gap (rVV10): 0.87 eV, direct, at a point near k = (0.01, 0.03, −0.44). Here k is in the reciprocal axes of the conventional cell."]}, "run_times": {"this_calculation": ["VASP, rVV10 single point (28 atoms, 9 k-points, spin-polarised, light settings): 2.1 min on 32 vCPUs (AMD EPYC).", "The learned potential PET-OMat, finite-difference Hessian to precondition DFT's relaxation, 3 runs (28 atoms): 11 to 12 s each on 4 vCPUs (AMD EPYC), summing to 34 s.", "VASP, rVV10 relaxation, 3 runs (28 atoms): from 4.3 min (30 k-points, 3 steps) to 6.4 min (9 k-points, 9 steps) on 32 vCPUs, summing to 16 min.", "VASP, rVV10 single point with band energies (28 atoms, 30 k-points, bands at 135 k-points): 8.5 min on 32 vCPUs (Intel Xeon).", "Together these used 14 vCPU-hours."]}}